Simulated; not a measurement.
{"formula": "SrMnAsF", "space_group": "P4/nmm", "property": "orbital make-up of the electronic states", "method": {"name": "r²SCAN, with Löwdin's projections of the states", "program": "our DFT code", "known_error": "In our tests on 61 crystals, our DFT code and VASP agreed within 0.05 eV on a centre and 1 point on a share nine times in ten, but another choice of orbitals often changes a share by 10 to 60% of itself, and typically moves a centre by 0.1 eV, or by 0.3 for an early metal's d and 0.7 for a metal's p."}, "notes": ["Our DFT code projects the states on free atoms' orbitals, made orthogonal by Löwdin's method, and our own script averages over energy, so counts and shares are approximate.", "A shell's centre is the mean energy of the middle 80% of its filled states, over all its element's atoms, and its marks are the means around their 10% and 90% points. Its count includes its share of the bonds, so a formally empty shell has one too.", "What a shell has below the lowest energy that is counted, as in the 2s bands of N, O and F, is left out, so its count can be short.", "Energies are from the valence-band top, and states are counted down to −12 eV, or −17 for As 4s. A shell may have gaps between its marks, so its centre is a mean and needn't be a level. Weight in a distant band can pull a mark far out, and the centre too.", "The shares of the highest filled and the lowest empty state are means over any states that are degenerate with them. Those within 0.3 eV can differ, since a flatter band nearby can outweigh that state.", "The rest of the states lies in shells that aren't named, such as most elements' outer s, or in no orbital, as between the atoms. Most metals' empty p shells aren't projected on, so their neighbours' counts and shares take in part of that weight.", "The empty d shell of Sr is projected on for the shares, and not for the counts.", "The d shell of Sr is wide enough to take in part of the neighbours' states, so its weight in the filled states can be too high.", "The remaining notes are on the crystal's structure and ground state.", "r²SCAN can choose the wrong magnetic order, or give one to a crystal that really has none."], "caution": "The crystal's structure or ground state is in some doubt; see the notes after the results.", "values": {"filled_shells": {"Mn 3d": {"electrons_per_atom": 5.5, "centre_eV": -2.95, "lower_mark_eV": -4.1, "upper_mark_eV": -1.0}, "As 4s": {"electrons_per_atom": 1.7, "centre_eV": -10.72, "lower_mark_eV": -11.2, "upper_mark_eV": -7.7}, "As 4p": {"electrons_per_atom": 4.6, "centre_eV": -2.51, "lower_mark_eV": -4.4, "upper_mark_eV": -0.7}, "F 2p": {"electrons_per_atom": 5.8, "centre_eV": -6.16, "lower_mark_eV": -6.6, "upper_mark_eV": -5.6}}, "shares_within_0.3_eV_of_the_valence_band_top_percent": {"As 4p": 47, "Mn 3d": 43, "Sr 4d": 5, "the rest": 4}, "shares_within_0.3_eV_of_the_conduction_band_bottom_percent": {"Mn 3d": 71, "Sr 4d": 11, "As 4p": 2, "F 2p": 1, "the rest": 15}, "shares_of_the_highest_filled_state_percent": {"As 4p": 50, "Mn 3d": 43, "Sr 4d": 4, "the rest": 3}, "shares_of_the_lowest_empty_state_percent": {"Mn 3d": 69, "Sr 4d": 12, "F 2p": 2, "As 4p": 1, "the rest": 17}}, "structure": {"origin_choice": 2, "cell": {"a": 4.129, "c": 9.104}, "sites": [["Sr", "2c", 0.25, 0.25, 0.3485], ["Mn", "2a", 0.75, 0.25, 0], ["As", "2c", 0.25, 0.25, 0.835], ["F", "2b", 0.75, 0.25, 0.5]], "relaxed_in": "r²SCAN", "starting_structure": "a calculated one from the Open Quantum Materials Database"}, "ground_state": {"method": "r²SCAN", "program": "our DFT code", "energy_above_hull_meV_per_atom": 0, "magnetic_order": "antiferromagnetic"}, "notes_on_the_results": {"notes": ["The remaining notes are on the crystal's structure and ground state.", "Without a U, the gap in r²SCAN of a compound with moments on an open d shell can be several times too narrow."]}, "run_times": {"this_property": ["Our DFT code, r²SCAN single point with density of states, 2 runs (8 atoms, 108 k-points, 1,176-point k-mesh for the density of states, spin-polarised): 26 to 31 s each on 16 vCPUs (AMD EPYC).", "Of these, the runs added for the analysis of the shells (methods run: r²SCAN) used 6.9 vCPU-minutes.", "Of these, the runs added for the analysis of the band edges (methods run: r²SCAN) used 8.3 vCPU-minutes.", "A calculation may also rest on runs that weren't added for it."]}}